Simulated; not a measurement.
{"formula": "Bi3CmS6", "space_group": "P2_1/m", "property": "refractive index and optical absorption", "method": {"name": "r²SCAN+rVV10 by independent particles, moved to HSE06's gap, without excitons, local fields, phonons or spin–orbit coupling", "program": "dft", "known_error": "We have no test on magnets, and in our tests on 54 other crystals with direct gaps over 1.2 eV, it missed the refractive index measured below the gap by 3% on average."}, "notes": ["In a magnet one shift for all transitions is crude, and those within an ion's own shell, which colour many such crystals, are missing. With Bi and Cm, spin–orbit coupling could lower the edge by anything from almost nothing to about 1.2 eV, and no value from this spectrum is corrected for that. If p, d or f levels of Bi and Cm form a band edge, spin–orbit coupling mixes them, which can brighten a weak or forbidden transition, though not one that parity forbids, and can shrink the spread between polarisations. r²SCAN+rVV10 misplaces the f levels of Cm, so the transitions from or to them are unreliable.", "Spin–orbit coupling, which is left out, may change the gap and this spectrum.", "The onsets share the error of HSE06's gap. We have no test on such magnets, and in our tests on four magnetic dioxides of actinides HSE06 missed the measured gap by 0.3 eV on average.", "The remaining notes are on the crystal's structure and ground state.", "Nearly all the compounds of Cm from which the hull is built are copies of like elements' compounds, so a missing competing phase is likelier than usual.", "Without spin–orbit coupling, the gap in r²SCAN+rVV10 of a compound of Pb, Bi or Po can be far wider than the real one, as it is in PbTe and Bi₂Te₃.", "With spin–orbit coupling a gap in r²SCAN+rVV10 is usually too narrow, so it needn't be nearer the real one than the gap without.", "r²SCAN+rVV10 can choose the wrong magnetic order, or give one to a crystal that really has none."], "caution": "Some of these results are doubtful; see the notes after them.", "structure": {"cell": {"a": 11.445, "b": 3.971, "c": 11.586, "beta": 105.66}, "sites": [["Bi", "2e", 0.0719, 0.25, 0.1659], ["Bi", "2e", 0.3454, 0.25, 0.9096], ["Bi", "2e", 0.8084, 0.25, 0.5152], ["Cm", "2e", 0.4614, 0.25, 0.313], ["S", "2e", 0.0308, 0.25, 0.3827], ["S", "2e", 0.0874, 0.25, 0.9099], ["S", "2e", 0.3927, 0.25, 0.5391], ["S", "2e", 0.5694, 0.25, 0.8842], ["S", "2e", 0.6938, 0.25, 0.2469], ["S", "2e", 0.7356, 0.25, 0.7135]], "relaxed_in": "r²SCAN+rVV10", "starting_structure": "a guess, made by putting other elements into another crystal's structure, with its cell estimated from like compounds, by learned potentials and a fit to DFT's volumes"}, "values": {"refractive_index_at_long_wavelengths": 3.14, "electronic_permittivity": 9.87, "refractive_index_at_589_nm": 3.64, "refractive_index_at_589_nm_by_polarisation": {"nearly perpendicular to the bc plane": 3.59, "along b": 3.64, "at 6° from c": 3.7}, "birefringence_at_long_wavelengths": 0.052, "birefringence_at_589_nm": 0.105, "abbe_number": null, "onset_of_direct_absorption_at_1_per_μm_eV": 2.15, "onset_above_band_gap_eV": 0.3, "onset_of_direct_absorption_at_10_per_μm_eV": 2.68, "direct_absorption_at_589_nm_per_μm": 0.38, "efficiency_of_an_ideal_solar_cell_0.5_μm_thick_by_direct_absorption_percent": 16.4}, "ground_state": {"method": "r²SCAN+rVV10", "program": "dft", "energy_above_hull_meV_per_atom": 10, "magnetic_order": "antiferromagnetic"}, "notes_on_the_results": {"notes": ["Every transition is moved up by 0.39 eV, which makes the least direct gap 1.99 eV, as in HSE06. The band gap in HSE06 is 1.86 eV, and without phonons nothing is absorbed between the two.", "The transition across r²SCAN+rVV10's least direct gap is weak: its Kane energy 2|p|²/m is 0.16 eV, as a mean over polarisations. The first transition at that point whose mean Kane energy is 1 eV or more lies 0.72 eV higher.", "Some polarisation reaches 1 per μm at 2.13 eV, and at 2.22 eV all of them do, a spread of 0.09 eV. The first polarisation lies nearly perpendicular to the ab plane and the last at 29° from a, 56° apart. In between, the strongest absorption falls back to 1.7 per μm, at 2.22 eV.", "Up to 9 eV, the mean ε₂, smoothed by 0.1 eV, has a peak of 18 at 3.8 eV.", "Light of 589 nm lies above the direct gap, so the index there is the real part of a complex one, which we haven't tested and which can change fast with the wavelength. The mean index rises by 0.5632 from 656 to 486 nm, for an Abbe number of 4.7, which doesn't count, since the crystal absorbs at or near those wavelengths.", "Sunlight (AM1.5G) offers 18.1 mA/cm² above the band gap of 1.86 eV, of which a film 500 nm thick on a mirror, with no reflection at its front, absorbs 11.5 by direct transitions. With only the radiative loss of a perfect absorber with that gap, a film's efficiency would be 16.4%.", "The remaining notes are on the crystal's structure and ground state.", "The ground state's band edges weren't searched for again with spin–orbit coupling, so its gap with that may be too wide."]}, "run_times": {"this_property": ["HSE06 single point with band energies (40 atoms, 6 k-points, bands at 6 k-points, spin-polarised): 23 min on 32 vCPUs (Intel Xeon).", "PBEsol+U single point (40 atoms, 4 k-points, spin-polarised): 66 s on 4 vCPUs (Intel Xeon).", "HSE06 single point (40 atoms, 6 k-points, spin-polarised): 9.6 min on 32 vCPUs (Intel Xeon).", "r²SCAN+rVV10 single point with independent-particle optics, 2 runs (40 atoms, 40 k-points, spin-polarised): 3.9 min (1 k-point for the optics, 117 empty bands) and 1.9 h (231 empty bands, k·p interpolation between the k-points) on 16 vCPUs (Intel Xeon).", "Together these used 49 vCPU-hours."]}}